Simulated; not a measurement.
{"formula": "MgMnF4", "space_group": "C2/c", "property": "band gap", "method": {"name": "HSE06, without phonons or spin–orbit coupling", "program": "dft"}, "notes": ["Whether the gap is direct is judged in the zone of the magnetic cell, which is twice as large as the crystal's primitive cell and folds its bands.", "Excitations within a partly filled d shell can absorb light far below this gap.", "The remaining notes are on the crystal's structure and ground state.", "r²SCAN+U can choose the wrong magnetic order, or give one to a crystal that really has none."], "caution": "The crystal's structure or ground state is in some doubt; see the notes after the results.", "values": {"band_gap_eV": 5.6, "gap_type": "indirect", "least_direct_gap_eV": 5.65, "sizes_of_the_largest_moments_within_atomic_spheres_μB": {"Mn": 4.29}}, "structure": {"cell": {"a": 6.903, "b": 10.793, "c": 4.961, "beta": 132.11}, "sites": [["Mg", "4e", 0, 0.0874, 0.25], ["Mn", "4e", 0, 0.6497, 0.25], ["F", "8f", 0.1708, 0.206, 0.1705], ["F", "8f", 0.2359, 0.039, 0.7742]], "relaxed_in": "r²SCAN+U (U = 1.7 eV on Mn)", "starting_structure": "a calculated one from the Alexandria database"}, "ground_state": {"method": "r²SCAN+U", "program": "dft", "energy_above_hull_meV_per_atom": 38, "band_gap_eV": 4.44, "magnetic_order": "antiferromagnetic", "kind_of_order_is_decided_in_this_method": false}, "notes_on_the_results": {"notes": ["The remaining notes are on the crystal's structure and ground state.", "Another structure of this formula, one from Alexandria in space group P2_1/c, lies 31 meV per atom below the crystal.", "The magnetic order is undecided, since the lowest states are too close to rank with confidence.", "The gap depends on the order: in r²SCAN+U and on the same k-points, another state, with a net moment of 5.0 μB per formula unit, has a gap that is 0.34 eV narrower."], "on_the_method": {"known_error": "We have no test on such salts of divalent manganese, and in our tests on ten ionic halides without moments, to which it gave 4 to 6 eV, HSE06 was 1.1 to 2.6 eV narrower than the measured band gap."}}, "run_times": {"this_property": ["HSE06 single point with band energies (24 atoms, 18 k-points, bands at 6 k-points, spin-polarised): 45 s on 16 vCPUs (AMD EPYC)."]}}